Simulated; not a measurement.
{"formula": "Rb3LiPu2Se6", "space_group": "C2/m", "property": "band gap", "method": {"name": "HSE06, without phonons or spin–orbit coupling", "program": "dft", "known_error": "We have no test on such magnets, and in our tests on four magnetic dioxides of actinides HSE06 missed the measured gap by 0.3 eV on average."}, "notes": ["The least direct gap is taken within one spin.", "Spin–orbit coupling, which is left out, splits a partly filled f shell, and may change this gap markedly.", "Coordinates of k are in the reciprocal axes of the conventional cell.", "The remaining notes are on the crystal's structure and ground state.", "A partly filled 5f shell has several states in r²SCAN, and a calculation can end in one that is up to 0.1 eV per atom above the lowest, with another gap and another ranking of the magnetic orders.", "r²SCAN puts the filled 5f levels of plutonium too high and the empty ones too low, so the real gap may be much wider than r²SCAN's.", "r²SCAN+rVV10 can choose the wrong magnetic order, or give one to a crystal that really has none."], "caution": "The crystal's structure or ground state is in some doubt; see the notes after the results.", "structure": {"cell": {"a": 7.391, "b": 12.81, "c": 8.057, "beta": 107.61}, "sites": [["Rb", "2a", 0, 0, 0], ["Rb", "4g", 0, 0.3409, 0], ["Li", "2d", 0, 0.5, 0.5], ["Pu", "4h", 0, 0.1674, 0.5], ["Se", "4i", 0.2207, 0, 0.6865], ["Se", "8j", 0.236, 0.3277, 0.6924]], "relaxed_in": "r²SCAN+rVV10", "starting_structure": "a calculated one from the Alexandria database"}, "values": {"band_gap_eV": 1.23, "gap_type": "indirect", "valence_top_at": "zone-boundary point k = (0.5, 0.5, 0)", "conduction_bottom_at": "Γ", "least_direct_gap_eV": 1.3, "least_direct_gap_at": "zone-boundary point k = (0, 0, 0.5)", "band_gap_with_spin_orbit_eV": null}, "ground_state": {"method": "r²SCAN+rVV10", "program": "dft", "energy_above_hull_meV_per_atom": 45, "band_gap_eV": 0.37, "band_gap_with_spin_orbit_eV": 0.36, "magnetic_order": "ferromagnetic", "kind_of_order_is_decided_in_this_method": false}, "notes_on_the_results": {"notes": ["Both edges belong to the majority spin.", "HSE06 with spin–orbit coupling isn't set up here for magnets. The change that the coupling makes in r²SCAN+rVV10 would leave a gap of 1.22 eV, but what it does to this partly filled shell there needn't hold in HSE06.", "The remaining notes are on the crystal's structure and ground state.", "The ground state's moments on plutonium are the spins alone, without the orbital moments that spin–orbit coupling brings. The real moments on plutonium, and their order, may be quite different, or they may vanish.", "The magnetic order is undecided, since the states that were compared may fill their orbitals differently."]}, "run_times": {"this_property": ["HSE06 single point with band energies, 2 runs (12 atoms, 3×3×3 k-mesh, bands at 5 k-points, spin-polarised): 11 to 15 min each on 16 vCPUs (Intel Xeon).", "PBEsol+U single point, 2 runs (12 atoms, 8 k-points, spin-polarised): 17 s to 2.1 min each on 4 vCPUs (Intel Xeon).", "PBEsol+U search for the lowest filling of the orbitals (12 atoms, 8 k-points, spin-polarised, light settings): 5.4 min on 4 vCPUs (Intel Xeon).", "Together these used 7.4 vCPU-hours."]}}